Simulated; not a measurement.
{"formula": "SrMnIrP2", "space_group": "I-4m2", "property": "magnetic ordering temperature, exchange couplings and magnons", "method": {"name": "r²SCAN linear response, with a classical Monte Carlo", "program": "The DFT code and UppASD 6.0.2"}, "notes": ["The spins are turned slightly, with all the electrons free to relax, and the energy is mapped on E = −Σ J e·e over pairs of unit vectors, so a positive J favours parallel spins.", "The Curie–Weiss temperature is much rougher than an ordering temperature, and can have the wrong sign where couplings compete.", "A coupling's neighbours are the number of such pairs that an atom of its first site has, on average.", "The values leave out spin–orbit coupling.", "The remaining notes are on the crystal's structure and ground state.", "r²SCAN can give a metal moments that are too large, or that the real one lacks, and can choose the wrong order."], "caution": "Some of these results are doubtful; see the notes after them.", "values": {"neel_temperature_K": 320, "mean_field_temperature_K": 671, "curie_weiss_temperature_K": -813, "model_keeps_the_order": true, "magnon_bandwidth_meV": 143, "mean_spins_with_what_they_induce_μB": {"Mn": 2.89}, "chief_couplings": [{"pair": "Mn–Mn", "distance_Å": 3.95, "neighbours": 4, "spins": "opposed", "J_meV": -48.6}, {"pair": "Mn–Mn", "distance_Å": 5.59, "neighbours": 2, "spins": "parallel", "J_meV": -5.2}, {"pair": "Mn–Mn", "distance_Å": 5.59, "neighbours": 2, "spins": "parallel", "J_meV": -3.8}, {"pair": "Mn–Mn", "distance_Å": 6.57, "neighbours": 4, "spins": "parallel", "J_meV": 1.1}, {"pair": "Mn–Mn", "distance_Å": 6.57, "neighbours": 4, "spins": "opposed", "J_meV": -0.3}, {"pair": "Mn–Mn", "distance_Å": 7.91, "neighbours": 4, "spins": "parallel", "J_meV": -3.7}, {"pair": "Mn–Mn", "distance_Å": 8.62, "neighbours": 8, "spins": "opposed", "J_meV": 1.9}, {"pair": "Mn–Mn", "distance_Å": 8.62, "neighbours": 8, "spins": "parallel", "J_meV": 0.9}, {"pair": "Mn–Mn", "distance_Å": 11.18, "neighbours": 2, "spins": "parallel", "J_meV": -4.6}, {"pair": "Mn–Mn", "distance_Å": 11.18, "neighbours": 2, "spins": "parallel", "J_meV": -2.4}, {"pair": "Mn–Mn", "distance_Å": 12.5, "neighbours": 4, "spins": "parallel", "J_meV": 2.8}, {"pair": "Mn–Mn", "distance_Å": 12.5, "neighbours": 4, "spins": "parallel", "J_meV": 2.0}]}, "structure": {"cell": {"a": 3.953, "c": 11.882}, "sites": [["Sr", "2a", 0, 0, 0], ["Mn", "2c", 0, 0.5, 0.25], ["Ir", "2d", 0, 0.5, 0.75], ["P", "4e", 0, 0, 0.3571]], "relaxed_in": "r²SCAN", "starting_structure": "a calculated one from the Alexandria database"}, "ground_state": {"method": "r²SCAN", "program": "dft", "energy_above_hull_meV_per_atom": 98, "magnetic_order": "antiferromagnetic"}, "notes_on_the_results": {"notes": ["In this calculation it is a metal.", "All of one atom's couplings add up to: Mn +174 meV. In such a sum each counts as positive where it favours this order. The model fades them out between 12 and 24 Å, and each sum is of the faded ones, though the chief couplings are given whole. In the model, parallel spins lie 192 meV per spin above this order, with the structure held.", "This order isn't quite stable in the model, but cooling it in UppASD finds nothing that is lower by a thousandth of its energy.", "In one direction its order has next to no stiffness, since its layers or chains are hardly coupled or since couplings cancel, and a lone layer or chain of such spins never quite orders. So the Monte Carlo's figure is only an estimate: the temperature at which the order spreads across the finite sample that was simulated, or across one of its layers. Whether and where the real crystal orders would depend on its anisotropy and on quantum fluctuations, which are left out.", "The magnons are from linear spin-wave theory without anisotropy, and long waves travel at 79 km/s in the fastest direction. The long waves' speed in the slowest direction couldn't be settled. But the long waves depend too much on distant couplings for that to be given as a value. The higher magnons would be broadened by the electrons' spin flips.", "The response is on a k-mesh of 648 points, with a smearing of 0.1 eV.", "A metal's distant couplings converge slowly. In our test on 142 metals of up to 16 atoms, by the force theorem, a k-mesh 1.5 times as fine, with the couplings faded out by 36 Å, changed the mean-field temperature by a median 1%. It changed those stiffnesses and magnon speeds that we would give as values by a median 3%, and one in ten by over 14%, and it reversed the order's stability against small turns in 9 of the metals."]}, "run_times": {"this_property": ["r²SCAN single point (10 atoms, 96 k-points, spin-polarised, light settings): 11 s on 4 vCPUs (AMD EPYC).", "r²SCAN single point with exchange couplings (10 atoms, 648 k-points, spin-polarised): 8.4 min on 16 vCPUs (Intel Xeon).", "UppASD, classical Heisenberg Monte Carlo temperature scan with the model's ground state and spin waves (2 spins and 620 couplings per cell, supercells of some thousands of spins): 7.0 min on 2 vCPUs (AMD EPYC).", "Together these used 2.5 vCPU-hours."]}}